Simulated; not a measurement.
{"formula": "LaY2Au2", "space_group": "P4/mbm", "property": "Mössbauer parameters", "of": {"nucleus": "197Au"}, "method": {"name": "r²SCAN", "program": "dft", "known_error": "Those of linear gold(I) were 11 to 38% too small, and those of square-planar gold(III) up to 1.9 mm/s off, most of all where the measured one is near zero. These runs use the DFT code's usual PAW data, as the ground state did."}, "notes": ["The hyperfine field rests on the calculated magnetic order, leaves out its orbital and dipolar parts, which can be as large, and isn't given as a value. It has hardly been tested at this nucleus, and may be several times off.", "Spin–orbit coupling is left out, which can move the gradients at and beside Au. In our tests it moved some heavy elements' by next to nothing, and Bi's in Bi₂Se₃ by over half.", "The gradients are those of the magnetic state, whose order, uneven filling of the orbitals or slight distortion can give a site a gradient or an asymmetry that the structure's symmetry forbids.", "The line was fitted to shifts from −1.47 to +2.45 mm/s, so one outside that range may be further off."], "caution": "The crystal's structure or ground state is in some doubt; see the notes after the results.", "values": {"sites": {"Au": {"isomer_shift_mm_per_s": null, "quadrupole_splitting_mm_per_s": -2.39, "Vzz_1e21_V_per_m2": -22.1, "asymmetry": 0.33, "Vzz_axis": "at right angles to c (towards a neighbouring Au)", "contact_hyperfine_field_T": null}}}, "structure": {"cell": {"a": 8.228, "c": 3.904}, "sites": [["La", "2a", 0, 0, 0], ["Y", "4h", 0.1592, 0.6592, 0.5], ["Au", "4g", 0.3707, 0.8707, 0]], "relaxed_in": "r²SCAN", "starting_structure": "a calculated one from the Alexandria database"}, "ground_state": {"method": "r²SCAN", "program": "dft", "energy_above_hull_meV_per_atom": 73, "magnetic_order": "antiferromagnetic"}, "notes_on_the_results": {"notes": ["The parameters are for atoms at rest. Velocities are for the γ ray of 77.3 keV. The splitting has the sign of eQVzz, for the ground level's tabulated quadrupole moment Q of +547 mb (Stone, IAEA, INDC(NDS)-0833, 2021).", "At Au the isomer shift comes out as +6.59 mm/s.", "At Au the calculation gives a contact hyperfine field of zero.", "The isomer shift is against a source in Pt, from the density at the nucleus by a straight line that is fitted to the measured shifts of 12 sites. It misses those by nearly a fifth of their range, so the shift isn't given as a value.", "The remaining notes are on the crystal's structure and ground state.", "DFT often gives a metal weak moments that the real one lacks, so this one's may not be real."]}, "run_times": {"this_property": ["r²SCAN single point with electric field gradients (20 atoms, 360 k-points, spin-polarised): 7.0 min on 16 vCPUs (Intel Xeon).", "r²SCAN single point with electric field gradients on a coarser k-mesh as a check (20 atoms, 180 k-points, spin-polarised): 5.8 min on 4 vCPUs (Intel Xeon).", "Together these used 2.3 vCPU-hours."]}}